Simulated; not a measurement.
{"formula": "DyPdSb", "space_group": "P6_3mc", "property": "optical response and colour of a metal", "method": {"name": "r²SCAN", "program": "our DFT code", "known_error": "In our tests on 21 metals, its reflectance near 633 nm missed the measured one by 4 percentage points in the median, but by 19 to 28 in copper, TiN and AuAl₂, and in an earlier test by 38 in VN."}, "notes": ["The spectrum is that of independent particles, without local fields or spin–orbit coupling. The free electrons' damping isn't calculated, but taken as 0.1 eV. The transitions between bands are smeared by 0.1 eV, and their lifetimes, which would smooth peaks and dips, are left out.", "A reflectance is a flat surface's at normal incidence, and the colour is that of its mirror reflection in daylight. They and ε are means over polarisations. The film is free-standing and has that mean ε, and the sunlight is AM1.5G. The sphere is far smaller than the wavelength, and a value for a range is a mean over photon energy.", "The 4f electrons of Dy are held in the core, so every transition from or to them is missing.", "The remaining notes are on the crystal's structure and ground state.", "A real form can lie above another if it is made at high pressure or temperature. DFT can also misrank two forms, as r²SCAN puts rutile above anatase, and hcp Co above bcc.", "Dy is calculated as trivalent, with its 4f electrons held in the core, so their moment and levels are left out. Its PAW file is pslibrary's, regenerated with an added f projector that was set by agreement with VASP.", "The ground state's values with spin–orbit coupling are our DFT code's without it, plus the changes that VASP finds in r²SCAN, since our DFT code can't add it with our PAW files that hold 4f electrons in the core."], "caution": "Some of these results are doubtful; see the notes after them.", "structure": {"cell": {"a": 4.565, "c": 7.428}, "sites": [["Dy", "2a", 0, 0, 0], ["Pd", "2b", "1/3", "2/3", 0.162], ["Sb", "2b", "1/3", "2/3", 0.7724]], "relaxed_in": "r²SCAN", "starting_structure": "a calculated one from the Materials Project"}, "values": {"unscreened_plasma_energy_of_free_electrons_eV": null, "polarisation_of_plasmon_and_onset": "none, as they are those of the mean ε", "lowest_plasmon_eV": null, "interband_onset_eV": null, "reflectance_percent": {"450 nm": 49, "550 nm": 47, "633 nm": 44, "650 nm": 44}, "permittivity_at_633_nm": {"ε1": 18, "ε2": 13}, "interband_ε2": {"0.5 eV": 9.3, "0.75 eV": 13, "1 eV": 11, "1.25 eV": 9.6, "1.5 eV": 8.5, "2 eV": 13, "3 eV": 15, "5 eV": 11}, "colour_CIELAB": {"L*": 74, "a*": -2, "b*": -2, "C*": 3}, "sunlight_absorbed_by_an_opaque_piece_percent": 57, "daylight_through_a_10_nm_film_percent": 23, "width_of_hyperbolic_range_eV": 0.0, "absorption_of_a_small_sphere_in_water_um2_per_um3": {"400 to 700 nm": 9.1, "700 to 1350 nm": 3.0}, "mean_interband_ε2_from_800_to_2500_nm": 11}, "ground_state": {"method": "r²SCAN", "program": "our DFT code", "energy_above_hull_meV_per_atom": 62, "magnetic_order_without_4f_moments": "none"}, "notes_on_the_results": {"notes": ["In this method it is a semimetal, whose few free carriers depend on how the Fermi level is smeared. Their plasma energy comes out about 1.2 eV (1.3 across c and 0.9 along c), which is too rough to count as a value, and the plasmon gets none either.", "Up to 8 eV, the mean ε₂ of the transitions between bands has local peaks of 16 at 0.7 eV, 20 at 2.7 eV and 10 at 5.8 eV. It is already over 1 at 0.3 eV, the lowest energy that is looked at, so no onset is given.", "The absorption of a small sphere of it in water has no strong, clear peak between 0.5 and 5 eV, but rises to 48 μm² per μm³ by 5 eV. The sphere's plasmon needs ε₁ near −3.5 and a small ε₂.", "From 2.81 eV to 3.39 eV, ε₁ is negative for one polarisation and positive for another, and that is the widest of several such stretches. But to count as hyperbolic it has to be larger in size than ε₂ in both, and no such range is 0.05 eV wide. Within that stretch it comes nearest at 2.96 eV, where ε is 5.8 + 14i across c and −4.6 + 19i along c.", "The remaining notes are on the crystal's structure and ground state.", "The crystal lies 62 meV per atom above another structure of this formula, one from the Materials Project in space group F-43m."]}, "run_times": {"this_property": ["Our DFT code, r²SCAN single point with independent-particle optics (6 atoms, 600 k-points, 59 empty bands): 28 min on 4 vCPUs (AMD EPYC)."]}}